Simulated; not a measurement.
{"formula": "FeRh2Cu", "space_group": "Fm-3m", "property": "orbital make-up of the electronic states", "method": {"name": "r²SCAN, with Löwdin's projections of the states", "program": "our DFT code", "known_error": "In our tests on 61 crystals, our DFT code and VASP agreed within 0.05 eV on a centre and 1 point on a share nine times in ten, but another choice of orbitals often changes a share by 10 to 60% of itself, and typically moves a centre by 0.1 eV, or by 0.3 for an early metal's d and 0.7 for a metal's p."}, "notes": ["Our DFT code projects the states on free atoms' orbitals, made orthogonal by Löwdin's method, and our own script averages over energy, so counts and shares are approximate.", "A shell's centre is the mean energy of the middle 80% of its filled states, over all its element's atoms, and its marks are the means around their 10% and 90% points. Its count includes its share of the bonds, so a formally empty shell has one too.", "Energies are from the Fermi level, and states are counted down to −12 eV. A shell may have gaps between its marks, so its centre is a mean and needn't be a level. Weight in a distant band can pull a mark far out, and the centre too.", "Densities of states are of both spins, and are converged to about 5%, except beside narrow peaks and in dips. Those at the Fermi level are averaged over about 0.1 eV, so beside a steep edge they take in its tail.", "The rest of the states lies in shells that aren't named, such as most elements' outer s, or in no orbital, as between the atoms. Most metals' empty p shells aren't projected on, so their neighbours' counts and shares take in part of that weight.", "The remaining notes are on the crystal's structure and ground state.", "r²SCAN puts the magnetic metals Cr, Fe and Co too low in energy beside many of their compounds, so one that has been made can seem unstable, most of all where that element is among its competing phases.", "r²SCAN can give a metal moments that are too large, or that the real one lacks, and can choose the wrong order."], "caution": "The crystal's structure or ground state is in some doubt; see the notes after the results.", "structure": {"cell": {"a": 5.921}, "sites": [["Fe", "4a", 0, 0, 0], ["Rh", "8c", 0.25, 0.25, 0.25], ["Cu", "4b", 0.5, 0.5, 0.5]], "relaxed_in": "r²SCAN", "starting_structure": "a calculated one from the Alexandria database"}, "values": {"filled_shells": {"Fe 3d": {"electrons_per_atom": 6.4, "centre_eV": -3.59, "lower_mark_eV": -5.3, "upper_mark_eV": -1.2}, "Rh 4d": {"electrons_per_atom": 8.4, "centre_eV": -2.54, "lower_mark_eV": -4.9, "upper_mark_eV": -0.5}, "Cu 3d": {"electrons_per_atom": 9.7, "centre_eV": -2.43, "lower_mark_eV": -4.1, "upper_mark_eV": -0.9}}, "states_at_the_fermi_level_per_eV_per_atom": 0.74, "mean_states_per_eV_per_atom_in_ranges_from_the_fermi_level": {"−1.5 to 0 eV": 1.6, "−0.3 to 0 eV": 1.26, "0 to 0.3 eV": 0.49, "0 to 1.5 eV": 0.65}, "shares_at_the_fermi_level_percent": {"Rh 4d": 63, "Cu 3d": 16, "Fe 3d": 9, "the rest": 12}, "states_at_the_fermi_level_per_eV_per_atom_of_its_element": {"Fe 3d": 0.26, "Rh 4d": 0.94, "Cu 3d": 0.47}}, "ground_state": {"method": "r²SCAN", "program": "our DFT code", "energy_above_hull_meV_per_atom": 53, "magnetic_order": "antiferromagnetic"}, "notes_on_the_results": {"notes": ["Within 1.5 eV of the Fermi level the density of states, per eV and atom and averaged over about 0.1 eV, is highest (2.61) at −1.35 eV. Within 1.5 eV of the Fermi level it is lowest (0.36) at +0.95 eV.", "The remaining notes are on the crystal's structure and ground state.", "In its magnetic order, a distortion shifts atoms by up to 0.03 Å, which is averaged out in the structure that is given.", "The ground state leaves out spin–orbit coupling, which is strong on Rh, and can change or remove the moments, and with them the order and any gap."]}, "run_times": {"this_property": ["Our DFT code, r²SCAN single point with density of states (16 atoms, 10×10×10 k-mesh, 18×18×18 k-mesh for the density of states, spin-polarised): 3.0 min on 16 vCPUs (AMD EPYC)."]}}